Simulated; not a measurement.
{"material": "amorphous SiO₂/largely crystalline HfO₂ with an oxide layer of 50% Ac and 50% Ce, at 3.6×10¹⁴ cations/cm²", "family": "thinner and thicker dipole layers between amorphous silica and largely crystalline hafnia", "design": {"dopant": "Ce", "codopant": "Ac", "share": 50, "cations": 4}, "added_cations_1e14_per_cm2": {"Ac": 1.81, "Ce": 1.81}, "method": "Learned potentials made this structure. NEP89 quenched the two films, and PET-MAD relaxed them, and then, with every mass set to 25 u, melted the middle of the stack at 5000 K, held it at 3200 K for 4.5 ps, cooled it to 1400 K in 9 ps and then to 100 K, and relaxed it. r²SCAN at 500 eV (PAW, Γ point, dipole correction) then relaxed it for up to 12 steps, towards 0.12 eV/Å. Atoms tagged 0 stayed where the potentials put them, and those tagged 2 moved as one body. The undoped stacks' and crystalline oxides' values were calculated beforehand in the DFT code, with the same PAW files. A threshold shift is the vacuum step of a blank, which is the same stack with a layer of HfO₂, less this stack's. The blank's layer has as many cations as this one. What HSE06 adds to the blank is taken from a blank with eight. No cell was tested for whether bonds still join the silica to the hafnia.", "check_against_measurements": "At this dose the method failed its check. With La, Al and Y, mean shifts from the blank were 0.165 V off, where predicting no shift gives 0.166, though the three came out in the measured order. From the stack with no layer, which wasn't the check's zero, they were 0.05 V off. The measured values were interpolated or scaled from other doses, and the other elements and quantities are unchecked at this one. No measured shift was compared for Ac. No measured shift was compared for Ce.", "limits": "There is no silicon channel, gate metal or fixed charge, and the layer was put at the interface by hand. The potentials have no explicit long-range electrostatics. PET-MAD's energies favour large dipoles more than r²SCAN's do, so it probably exaggerates differences between layers. The slab's free faces can set its gap. The melt's height is fixed by an assumed volume for each oxide, which the added thickness mostly repeats.", "note": "This is one small glass. Its step scatters from glass to glass by 0.6 to 1.2 V, depending on the layer, so only the mean of many is a prediction. A state's shares are as the DFT code divides it among the atoms, and another division would give other shares.", "zero_of_the_shifts": "The blank only adds HfO₂ to HfO₂, which should shift nothing, yet its vacuum step lies 0.21 ± 0.05 V from that of the stack with no layer, for an unknown cause. So the zero of these shifts is unsure by about that much, and those from the blank were mostly more negative than the measured ones.", "threshold_shift_of_all_cells_V": {"mean": -0.385, "standard_error": 0.079, "cells": 124, "mean_from_the_stack_with_no_layer": -0.179}, "r2SCAN": {"vacuum_step_hafnia_less_silica_eV": -0.411, "slab_gap_eV": 1.866, "highest_filled_state_shares": {"O": 0.95, "Si": 0.0, "Hf": 0.04, "Ce": 0.0, "Ac": 0.0}, "lowest_empty_state_shares": {"O": 0.04, "Si": 0.0, "Hf": 0.0, "Ce": 0.96, "Ac": 0.0}, "threshold_shift_V": -0.977, "largest_force_left_eV_per_angstrom": 0.106, "dopants": {"Ac": {"effective_coordination_number": 5.61, "oxygen_bond_angstrom": 2.51, "share_of_its_oxygens_on_Si": 0.38, "share_of_its_oxygens_on_Hf": 0.77}, "Ce": {"effective_coordination_number": 4.71, "oxygen_bond_angstrom": 2.223, "share_of_its_oxygens_on_Si": 0.55, "share_of_its_oxygens_on_Hf": 0.55}}, "Si_O_Si_bridges": 40, "oxygens_on_one_Si": 15, "O_O_bonds": 0}, "structure_from_the_learned_potentials": {"cell_angstrom": [10.5, 10.5, 28.0], "elements": "O O Si O Si O O O O O Si Si O O O O O O O Si O O Si O O O O O Si O O O O Si O Si O Si O O Si O O O Si O O O Si O Si Si Si Si Si O O O O O O O O O Si Si Si Si O Si O Si O O O Hf O O O O O O O Hf Hf O O O O O Hf Hf O O O O O O Hf Hf O O Hf O Hf O O Hf Hf O Hf Hf O O Hf O Hf O O Hf O O O O O O Hf O Hf O O Hf O O O Hf O Hf Hf O O Hf Hf O O O O Ce Ac Ac O O O Ce O", "tags": "11101100100001111100010011001010101110101001101101000000001100000111111121221212111222211121221111211111122112211222122221212222112211121122211211111111111", "positions_angstrom": [[2.685, 10.33, 12.655], [10.04, 4.114, 8.852], [2.07, 0.522, 9.408], [2.556, 7.418, 8.623], [4.484, 3.14, 14.207], [5.482, 2.239, 13.245], [2.048, 0.667, 7.796], [3.734, 3.728, 5.862], [1.389, 9.602, 9.731], [0.396, 8.59, 7.578], [4.088, 7.032, 8.273], [5.14, 9.681, 6.744], [4.251, 5.845, 7.185], [7.523, 0.468, 13.464], [3.971, 8.54, 11.037], [0.561, 3.045, 15.174], [0.475, 7.28, 10.071], [1.78, 5.867, 12.243], [7.866, 5.01, 7.474], [4.957, 4.532, 6.547], [5.914, 10.472, 7.945], [8.173, 0.067, 9.31], [1.022, 4.642, 8.436], [4.654, 8.32, 7.483], [6.899, 1.662, 10.981], [6.444, 8.786, 10.07], [7.579, 8.41, 7.774], [7.849, 2.363, 8.213], [0.124, 1.801, 11.301], [9.134, 9.117, 5.702], [10.024, 0.427, 11.809], [1.551, 3.405, 7.524], [7.563, 4.3, 9.846], [1.189, 8.236, 8.927], [0.487, 2.947, 12.332], [0.907, 5.944, 10.908], [2.126, 5.299, 17.174], [7.139, 3.821, 8.293], [10.326, 5.841, 14.126], [9.204, 5.132, 5.33], [6.308, 5.194, 15.449], [6.347, 9.361, 5.668], [3.873, 10.435, 6.071], [1.765, 5.061, 9.778], [5.371, 7.746, 10.706], [7.524, 7.031, 5.587], [9.905, 5.188, 11.174], [3.054, 3.69, 13.669], [2.306, 0.413, 6.212], [3.499, 0.497, 10.179], [7.704, 5.474, 5.925], [7.001, 9.549, 8.768], [0.225, 5.644, 5.718], [2.143, 3.384, 5.982], [7.676, 8.526, 6.149], [5.615, 3.677, 7.764], [6.231, 4.824, 5.518], [2.024, 1.841, 5.479], [4.965, 6.661, 9.552], [9.211, 2.482, 10.525], [0.423, 7.21, 5.262], [0.58, 5.734, 7.312], [1.295, 9.807, 5.547], [1.266, 4.502, 5.154], [0.193, 8.676, 5.987], [10.203, 7.419, 14.421], [9.159, 4.195, 10.16], [7.938, 1.6, 9.728], [0.481, 5.223, 19.181], [6.357, 1.104, 12.462], [5.31, 10.448, 12.078], [3.811, 10.102, 11.543], [9.146, 6.872, 21.012], [0.363, 0.36, 19.194], [7.396, 9.625, 22.785], [5.649, 8.336, 22.406], [0.049, 8.356, 18.591], [2.15, 4.352, 20.822], [3.794, 0.029, 18.97], [3.9, 1.942, 22.844], [0.564, 7.737, 15.776], [4.215, 2.959, 18.518], [5.452, 5.214, 16.888], [9.152, 3.093, 22.41], [0.398, 0.508, 21.311], [5.654, 4.344, 20.825], [0.402, 1.942, 22.839], [6.249, 6.703, 14.92], [5.735, 0.532, 17.205], [7.332, 5.565, 19.248], [9.147, 8.337, 22.404], [0.551, 6.696, 17.525], [3.893, 9.626, 22.78], [7.397, 7.184, 22.832], [4.491, 2.542, 15.695], [5.003, 8.235, 17.366], [1.923, 0.045, 16.929], [3.944, 10.463, 15.46], [7.398, 5.753, 21.306], [3.759, 1.268, 17.135], [9.706, 2.896, 17.56], [1.159, 1.686, 10.076], [5.858, 9.636, 18.62], [2.419, 7.774, 18.023], [1.867, 9.563, 18.716], [3.895, 7.186, 22.832], [3.898, 4.382, 22.777], [2.375, 4.064, 18.69], [9.599, 10.031, 13.528], [0.393, 9.627, 22.776], [3.896, 5.755, 21.306], [3.834, 6.625, 17.176], [1.989, 2.42, 17.618], [7.402, 1.94, 22.846], [3.898, 0.508, 21.318], [0.4, 4.383, 22.773], [1.057, 4.226, 13.732], [5.652, 9.595, 20.827], [2.148, 6.875, 21.008], [5.652, 3.09, 22.412], [2.151, 1.622, 21.023], [7.502, 8.816, 17.732], [5.648, 6.868, 21.015], [0.434, 8.47, 13.335], [2.145, 9.598, 20.822], [9.15, 4.347, 20.822], [2.151, 3.094, 22.408], [5.651, 1.619, 21.03], [0.424, 1.628, 16.562], [7.435, 0.327, 19.281], [9.148, 1.623, 21.026], [7.399, 0.505, 21.319], [9.253, 0.365, 16.872], [7.253, 3.174, 18.363], [5.301, 4.57, 14.274], [2.147, 8.338, 22.401], [3.927, 5.537, 19.107], [5.728, 4.328, 18.758], [0.397, 5.757, 21.3], [7.402, 4.381, 22.78], [9.142, 9.598, 20.825], [9.066, 9.787, 18.561], [9.007, 4.464, 18.606], [0.398, 7.187, 22.828], [3.262, 6.69, 15.267], [7.545, 4.233, 15.559], [4.324, 8.458, 13.818], [2.392, 9.442, 14.65], [7.524, 2.055, 16.374], [6.294, 8.959, 15.27], [8.768, 8.3, 14.437], [9.319, 5.853, 17.278], [5.81, 6.918, 11.988], [4.152, 6.477, 13.365], [0.318, 0.375, 14.731]]}, "structure_after_r2SCAN": {"cell_angstrom": [10.5, 10.5, 28.0], "elements": "O O Si O Si O O O O O Si Si O O O O O O O Si O O Si O O O O O Si O O O O Si O Si O Si O O Si O O O Si O O O Si O Si Si Si Si Si O O O O O O O O O Si Si Si Si O Si O Si O O O Hf O O O O O O O Hf Hf O O O O O Hf Hf O O O O O O Hf Hf O O Hf O Hf O O Hf Hf O Hf Hf O O Hf O Hf O O Hf O O O O O O Hf O Hf O O Hf O O O Hf O Hf Hf O O Hf Hf O O O O Ce Ac Ac O O O Ce O", "tags": "11101100100001111100010011001010101110101001101101000000001100000111111121221212111222211121221111211111122112211222122221212222112211121122211211111111111", "positions_angstrom": [[2.526, 10.369, 12.493], [10.041, 4.108, 8.847], [2.059, 0.528, 9.404], [2.556, 7.418, 8.623], [4.357, 3.213, 14.131], [5.372, 2.352, 13.136], [2.048, 0.667, 7.796], [3.734, 3.728, 5.862], [1.392, 9.601, 9.726], [0.396, 8.59, 7.578], [4.088, 7.032, 8.273], [5.14, 9.681, 6.744], [4.251, 5.845, 7.185], [7.431, 0.607, 13.385], [3.948, 8.572, 10.98], [0.349, 3.087, 15.088], [0.434, 7.278, 10.025], [1.749, 5.929, 12.21], [7.866, 5.01, 7.474], [4.957, 4.532, 6.547], [5.914, 10.472, 7.945], [8.174, 0.068, 9.301], [1.022, 4.642, 8.436], [4.654, 8.32, 7.483], [6.813, 1.684, 10.901], [6.442, 8.813, 10.077], [7.579, 8.41, 7.774], [7.849, 2.363, 8.213], [0.093, 1.798, 11.273], [9.134, 9.117, 5.702], [9.939, 0.428, 11.721], [1.551, 3.405, 7.524], [7.549, 4.316, 9.834], [1.189, 8.236, 8.927], [0.426, 2.962, 12.282], [0.87, 5.961, 10.883], [1.839, 5.351, 16.988], [7.139, 3.821, 8.293], [10.188, 5.902, 13.991], [9.204, 5.132, 5.33], [6.083, 5.304, 15.348], [6.347, 9.361, 5.668], [3.873, 10.435, 6.071], [1.754, 5.066, 9.779], [5.358, 7.777, 10.695], [7.524, 7.031, 5.587], [9.881, 5.201, 11.151], [2.889, 3.663, 13.636], [2.306, 0.413, 6.212], [3.513, 0.522, 10.114], [7.704, 5.474, 5.925], [7.001, 9.549, 8.768], [0.225, 5.644, 5.718], [2.143, 3.384, 5.982], [7.676, 8.526, 6.149], [5.615, 3.677, 7.764], [6.231, 4.824, 5.518], [2.024, 1.841, 5.479], [4.977, 6.675, 9.545], [9.172, 2.487, 10.5], [0.423, 7.21, 5.262], [0.58, 5.734, 7.312], [1.295, 9.807, 5.547], [1.266, 4.502, 5.154], [0.193, 8.676, 5.987], [10.032, 7.476, 14.286], [9.144, 4.194, 10.146], [7.916, 1.598, 9.713], [0.192, 5.261, 19.005], [6.246, 1.195, 12.39], [5.22, 10.5, 12.088], [3.744, 10.128, 11.498], [8.844, 6.892, 20.838], [0.067, 0.42, 18.99], [7.095, 9.645, 22.612], [5.347, 8.356, 22.232], [-0.239, 8.41, 18.439], [1.849, 4.372, 20.648], [3.516, 0.091, 18.833], [3.599, 1.962, 22.67], [0.325, 7.812, 15.67], [3.928, 3.017, 18.374], [5.17, 5.32, 16.747], [8.851, 3.114, 22.236], [0.096, 0.528, 21.137], [5.353, 4.364, 20.651], [0.1, 1.962, 22.665], [6.022, 6.809, 14.824], [5.466, 0.566, 17.068], [7.036, 5.613, 19.076], [8.845, 8.357, 22.23], [0.261, 6.744, 17.388], [3.592, 9.646, 22.606], [7.096, 7.205, 22.658], [4.462, 2.656, 15.634], [4.671, 8.338, 17.167], [1.712, 0.087, 16.784], [3.686, 10.708, 15.241], [7.096, 5.773, 21.132], [3.526, 1.358, 17.016], [9.416, 2.925, 17.399], [1.134, 1.688, 10.052], [5.558, 9.673, 18.474], [2.134, 7.811, 17.906], [1.58, 9.608, 18.553], [3.594, 7.207, 22.658], [3.596, 4.402, 22.604], [2.084, 4.135, 18.52], [9.437, 10.092, 13.44], [0.092, 9.648, 22.602], [3.595, 5.775, 21.132], [3.544, 6.7, 17.016], [1.733, 2.482, 17.455], [7.101, 1.96, 22.673], [3.597, 0.528, 21.144], [0.098, 4.403, 22.599], [0.926, 4.261, 13.707], [5.35, 9.615, 20.653], [1.847, 6.895, 20.834], [5.351, 3.11, 22.238], [1.849, 1.642, 20.85], [7.199, 8.826, 17.587], [5.346, 6.889, 20.842], [0.303, 8.54, 13.237], [1.844, 9.618, 20.648], [8.849, 4.367, 20.648], [1.85, 3.114, 22.234], [5.35, 1.639, 20.856], [0.162, 1.645, 16.466], [7.145, 0.35, 19.109], [8.847, 1.643, 20.852], [7.098, 0.526, 21.145], [8.971, 0.366, 16.665], [6.958, 3.223, 18.196], [5.108, 4.678, 14.141], [1.846, 8.359, 22.227], [3.627, 5.589, 18.935], [5.446, 4.378, 18.586], [0.096, 5.777, 21.126], [7.101, 4.401, 22.606], [8.841, 9.618, 20.651], [8.764, 9.82, 18.384], [8.703, 4.504, 18.42], [0.097, 7.207, 22.654], [2.981, 6.761, 15.103], [7.326, 4.359, 15.478], [4.124, 8.557, 13.748], [2.198, 9.533, 14.545], [7.232, 2.115, 16.175], [6.141, 9.067, 15.163], [8.595, 8.346, 14.259], [9.03, 5.917, 17.122], [5.768, 6.98, 11.995], [3.989, 6.574, 13.25], [0.172, 0.445, 14.608]]}, "run_times": ["melt and quench of 2 cells with the learned potential PET-MAD, 64 runs (155 atoms): 1,849 to 4,348 s each on 4 vCPUs (AMD EPYC, Intel Xeon).", "r²SCAN relaxation, 128 runs (155 atoms): 403 to 8,822 s each on 16 vCPUs (AMD EPYC, Intel Xeon).", "HSE06 single point, 4 runs (155 atoms): 722 to 1,228 s each on 16 vCPUs (AMD EPYC, Intel Xeon)."]}